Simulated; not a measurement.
{"material": "amorphous SiO₂/largely crystalline HfO₂ with an oxide layer of 50% Sn and 50% Sr", "family": "dipole layers between amorphous silica and largely crystalline hafnia", "design": {"dopant": "Sr", "codopant": "Sn", "share": 50}, "added_cations_1e14_per_cm2": {"Sn": 3.63, "Sr": 3.63}, "method": "Learned potentials made this structure. NEP89 quenched the two films, and PET-MAD relaxed them, and then, with every mass set to 25 u, melted the middle of the stack at 5000 K, held it at 3200 K for 4.5 ps, cooled it to 1400 K in 9 ps and then to 100 K, and relaxed it. r²SCAN at 500 eV (PAW, Γ point, dipole correction) then relaxed it for up to 12 steps, towards 0.12 eV/Å. Atoms tagged 0 stayed where the potentials put them, and those tagged 2 moved as one body. The undoped stacks' and crystalline oxides' values were calculated beforehand in the DFT code, with the same PAW files. A threshold shift is the vacuum step of a blank, which is the same stack with a layer of HfO₂, less this stack's.", "check_against_measurements": "This method missed its check: for six elements, differences between mean shifts were 0.32 V off, where 0.25 was allowed and predicting no change gives 0.44. That supports a large change's direction, and not its size. The other quantities are unchecked. No measured shift was compared for Sn. Measured with Sr alone, in other stacks: the most negative of five caps of unknown dose (Kirsch et al., Applied Physics Letters, 2008), whose shifts were 0.25 to 0.6 V in size (Sivasubramani et al., VLSI Symposium 2007).", "limits": "There is no silicon channel, gate metal or fixed charge, and the layer was put at the interface by hand. The potentials have no explicit long-range electrostatics. PET-MAD's energies favour large dipoles more than r²SCAN's do, so it probably exaggerates differences between layers. The slab's free faces can set its gap. The melt's height is fixed by an assumed volume for each oxide, which the added thickness mostly repeats.", "note": "This is one small glass. Its step scatters from glass to glass by 0.6 to 1.2 V, depending on the layer, so only the mean of many is a prediction. A state's shares are as the DFT code divides it among the atoms, and another division would give other shares.", "zero_of_the_shifts": "The blank only adds HfO₂ to HfO₂, which should shift nothing, yet its vacuum step lies 0.26 ± 0.05 V from that of the stack with no layer, for an unknown cause. So the zero of these shifts is unsure by about that much, and those from the blank were mostly more negative than the measured ones.", "threshold_shift_of_all_cells_V": {"mean": -0.624, "standard_error": 0.077, "cells": 123, "mean_from_the_stack_with_no_layer": -0.378}, "r2SCAN": {"vacuum_step_hafnia_less_silica_eV": -0.195, "slab_gap_eV": 2.183, "highest_filled_state_shares": {"O": 0.96, "Si": 0.0, "Hf": 0.04, "Sr": 0.0, "Sn": 0.0}, "lowest_empty_state_shares": {"O": 0.56, "Si": 0.03, "Hf": 0.03, "Sr": 0.01, "Sn": 0.37}, "threshold_shift_V": -1.45, "largest_force_left_eV_per_angstrom": 1.171, "dopants": {"Sn": {"effective_coordination_number": 4.63, "oxygen_bond_angstrom": 2.003, "share_of_its_oxygens_on_Si": 0.53, "share_of_its_oxygens_on_Hf": 0.41}, "Sr": {"effective_coordination_number": 4.54, "oxygen_bond_angstrom": 2.495, "share_of_its_oxygens_on_Si": 0.63, "share_of_its_oxygens_on_Hf": 0.42}}, "Si_O_Si_bridges": 40, "oxygens_on_one_Si": 16, "O_O_bonds": 0}, "structure_from_the_learned_potentials": {"cell_angstrom": [10.5, 10.5, 29.0], "elements": "O O O O O O Si Si Si O O O Si O Si Si Si Si O O O O O Si O O O Si O O Si O O O Si O O O Si O O Si O O O O O Si Si O Si O O O O O Si O O Si O Si O Si Si Si O O Si O O O O Hf Hf O Hf Hf O O Hf O O O Hf O O O O O O O Hf O Hf O O O O O Hf Hf O O O Hf Hf Hf O Hf O Hf O O O Hf O Hf O O O O O Hf O O O O O Hf O O Hf O Hf O O O Hf O O Hf Hf O O O Sr Sr O O Sn O Sn Sn O O O O O Sr Sr O O Sn", "tags": "11001100000011010001100001110101101101101100000100001011100001010101011112222112122221212122212121222122211211112112121221211112221211111111221211111111111111111111", "positions_angstrom": [[10.405, 7.409, 15.196], [3.028, 4.775, 10.199], [2.245, 6.961, 5.896], [9.739, 0.756, 5.109], [10.391, 0.584, 11.811], [6.942, 9.896, 10.137], [4.377, 3.445, 6.677], [8.325, 4.834, 6.457], [2.793, 5.748, 6.824], [3.972, 4.904, 6.045], [1.731, 2.239, 8.747], [9.006, 8.667, 5.437], [1.445, 1.813, 16.692], [2.397, 0.674, 15.972], [6.05, 4.673, 8.685], [4.51, 1.164, 11.617], [5.438, 9.182, 6.513], [8.047, 7.608, 6.234], [8.058, 1.578, 6.88], [0.345, 3.162, 11.183], [3.316, 7.281, 10.744], [2.16, 9.079, 7.646], [0.265, 2.458, 6.686], [9.608, 6.411, 8.468], [4.755, 3.789, 8.237], [6.943, 3.952, 9.801], [2.94, 6.758, 13.368], [0.377, 9.615, 11.285], [3.973, 8.956, 5.838], [8.676, 6.522, 12.535], [6.451, 1.424, 6.757], [3.122, 2.032, 11.73], [9.925, 4.717, 15.197], [10.213, 9.863, 7.316], [9.833, 6.866, 11.53], [8.342, 2.337, 11.28], [1.187, 9.284, 5.238], [5.39, 5.993, 9.485], [9.605, 3.059, 14.989], [9.506, 5.06, 7.57], [9.308, 6.255, 10.041], [0.23, 5.998, 15.896], [5.422, 9.258, 8.156], [1.712, 4.614, 7.296], [3.032, 2.526, 6.563], [6.487, 8.022, 6.107], [5.645, 2.652, 6.045], [3.71, 6.132, 9.674], [9.346, 2.083, 6.019], [3.34, 6.514, 8.136], [2.411, 8.58, 6.11], [6.914, 4.845, 7.304], [9.663, 8.515, 11.356], [8.411, 7.38, 7.843], [0.708, 9.668, 9.698], [5.743, 2.169, 11.37], [9.811, 2.146, 11.909], [0.404, 7.352, 8.239], [8.251, 6.157, 5.52], [1.647, 2.975, 7.318], [6.047, 0.08, 5.954], [2.27, 7.362, 12.079], [5.942, 1.275, 8.29], [6.958, 3.241, 11.317], [10.173, 9.781, 5.695], [5.746, 10.452, 9.27], [8.738, 3.546, 5.536], [4.455, 0.256, 10.248], [0.667, 8.96, 8.26], [8.083, 2.891, 15.481], [0.891, 6.499, 11.686], [0.28, 2.227, 15.645], [4.891, 6.813, 16.904], [2.117, 4.365, 22.359], [9.114, 4.358, 22.365], [0.365, 0.223, 22.067], [0.37, 6.948, 23.46], [7.444, 2.609, 19.809], [4.875, 2.123, 17.923], [7.368, 5.474, 22.08], [9.002, 5.205, 18.71], [7.368, 0.224, 22.074], [5.619, 5.804, 23.891], [0.349, 2.945, 21.876], [3.866, 1.695, 23.46], [8.89, 4.107, 20.358], [2.115, 0.555, 23.877], [7.479, 6.494, 18.195], [5.614, 2.993, 23.844], [1.834, 5.75, 16.122], [2.125, 8.248, 23.823], [3.884, 8.197, 21.872], [0.361, 1.696, 23.459], [0.164, 3.904, 18.512], [3.875, 6.95, 23.459], [6.968, 9.12, 18.078], [9.12, 8.245, 23.837], [5.907, 4.517, 16.246], [2.121, 5.808, 23.883], [2.108, 2.995, 23.826], [5.62, 9.61, 22.355], [3.843, 8.147, 19.703], [9.116, 0.55, 23.885], [3.869, 0.224, 22.065], [5.625, 8.246, 23.835], [4.009, 2.896, 19.674], [7.337, 7.928, 19.693], [5.62, 4.359, 22.368], [9.27, 6.798, 19.944], [5.637, 0.25, 18.584], [3.856, 4.629, 18.405], [9.3, 0.04, 18.242], [5.611, 0.55, 23.883], [8.996, 9.351, 20.056], [0.249, 9.049, 18.123], [7.364, 1.696, 23.467], [5.618, 9.369, 20.254], [9.116, 9.609, 22.358], [7.182, 7.875, 15.182], [9.123, 5.803, 23.889], [3.874, 2.946, 21.878], [5.448, 6.884, 19.67], [3.872, 5.472, 22.075], [5.73, 8.505, 16.394], [10.367, 6.123, 17.487], [4.163, 9.3, 18.088], [5.664, 1.528, 20.179], [9.107, 2.993, 23.843], [7.362, 2.943, 21.882], [2.118, 9.614, 22.352], [2.14, 6.916, 19.028], [0.366, 5.471, 22.074], [5.74, 5.351, 18.167], [2.111, 9.164, 20.313], [0.458, 8.016, 19.721], [2.481, 1.595, 19.814], [9.696, 2.672, 13.432], [9.307, 1.553, 19.831], [1.887, 4.959, 18.162], [5.729, 4.127, 20.173], [0.364, 8.196, 21.874], [7.372, 6.95, 23.466], [0.68, 2.423, 19.802], [7.374, 8.194, 21.877], [7.436, 1.244, 18.167], [7.434, 3.901, 18.21], [7.052, 7.709, 10.67], [3.802, 4.937, 14.953], [5.828, 0.328, 16.283], [4.177, 9.087, 15.248], [4.24, 0.565, 14.937], [0.544, 1.22, 17.954], [8.923, 8.91, 14.738], [2.129, 3.072, 10.457], [4.58, 0.296, 12.974], [9.077, 10.118, 16.329], [1.65, 8.937, 12.082], [2.094, 4.114, 20.189], [6.787, 4.312, 12.465], [7.555, 5.424, 14.348], [2.045, 8.646, 16.385], [2.238, 3.145, 17.114], [4.81, 2.47, 14.971], [6.288, 2.516, 16.422]]}, "structure_after_r2SCAN": {"cell_angstrom": [10.5, 10.5, 29.0], "elements": "O O O O O O Si Si Si O O O Si O Si Si Si Si O O O O O Si O O O Si O O Si O O O Si O O O Si O O Si O O O O O Si Si O Si O O O O O Si O O Si O Si O Si Si Si O O Si O O O O Hf Hf O Hf Hf O O Hf O O O Hf O O O O O O O Hf O Hf O O O O O Hf Hf O O O Hf Hf Hf O Hf O Hf O O O Hf O Hf O O O O O Hf O O O O O Hf O O Hf O Hf O O O Hf O O Hf Hf O O O Sr Sr O O Sn O Sn Sn O O O O O Sr Sr O O Sn", "tags": "11001100000011010001100001110101101101101100000100001011100001010101011112222112122221212122212121222122211211112112121221211112221211111111221211111111111111111111", "positions_angstrom": [[10.996, 6.524, 14.92], [3.112, 4.834, 10.27], [2.245, 6.961, 5.896], [9.739, 0.756, 5.109], [10.519, 0.756, 11.681], [6.732, 9.889, 10.26], [4.377, 3.445, 6.677], [8.325, 4.834, 6.457], [2.793, 5.748, 6.824], [3.972, 4.904, 6.045], [1.731, 2.239, 8.747], [9.006, 8.667, 5.437], [2.123, 1.064, 16.078], [3.079, -0.126, 15.455], [6.05, 4.673, 8.685], [4.52, 1.065, 11.514], [5.438, 9.182, 6.513], [8.047, 7.608, 6.234], [8.058, 1.578, 6.88], [0.411, 3.311, 10.909], [3.537, 7.404, 10.676], [2.16, 9.079, 7.646], [0.265, 2.458, 6.686], [9.608, 6.411, 8.468], [4.755, 3.789, 8.237], [6.93, 3.893, 9.766], [2.894, 7.083, 13.286], [0.445, 9.77, 11.241], [3.973, 8.956, 5.838], [9.198, 6.616, 12.764], [6.451, 1.424, 6.757], [3.228, 2.079, 11.786], [10.454, 3.969, 15.459], [10.213, 9.863, 7.316], [10.014, 7.046, 11.423], [8.415, 2.389, 11.245], [1.187, 9.284, 5.238], [5.443, 6.005, 9.465], [10.265, 2.424, 14.804], [9.506, 5.06, 7.57], [9.275, 6.38, 10.082], [0.946, 5.25, 15.783], [5.422, 9.258, 8.156], [1.712, 4.614, 7.296], [3.032, 2.526, 6.563], [6.487, 8.022, 6.107], [5.645, 2.652, 6.045], [3.776, 6.165, 9.655], [9.346, 2.083, 6.019], [3.34, 6.514, 8.136], [2.411, 8.58, 6.11], [6.914, 4.845, 7.304], [9.727, 8.681, 11.485], [8.411, 7.38, 7.843], [0.66, 9.701, 9.66], [5.808, 2.038, 11.352], [9.945, 2.294, 11.716], [0.404, 7.352, 8.239], [8.251, 6.157, 5.52], [1.647, 2.975, 7.318], [6.047, 0.08, 5.954], [2.398, 7.605, 11.912], [5.942, 1.275, 8.29], [6.959, 3.17, 11.254], [10.173, 9.781, 5.695], [5.662, 10.466, 9.239], [8.738, 3.546, 5.536], [4.286, 0.391, 10.036], [0.667, 8.96, 8.26], [8.853, 1.881, 15.256], [1.084, 6.746, 11.315], [1.09, 1.494, 14.847], [5.528, 5.859, 16.434], [2.9, 3.466, 21.864], [9.898, 3.46, 21.87], [1.149, -0.675, 21.572], [1.154, 6.05, 22.965], [8.225, 1.733, 19.355], [5.53, 1.153, 17.462], [8.152, 4.575, 21.585], [9.8, 4.37, 18.302], [8.152, -0.674, 21.579], [6.403, 4.906, 23.396], [1.133, 2.046, 21.381], [4.65, 0.797, 22.965], [9.794, 3.132, 19.852], [2.899, -0.343, 23.382], [8.268, 5.636, 17.697], [6.397, 2.094, 23.349], [2.528, 4.989, 15.749], [2.909, 7.35, 23.328], [4.668, 7.299, 21.376], [1.145, 0.798, 22.964], [0.974, 3.14, 17.977], [4.658, 6.052, 22.964], [7.818, 8.299, 17.577], [9.904, 7.347, 23.342], [6.675, 3.566, 15.92], [2.904, 4.91, 23.388], [2.892, 2.096, 23.331], [6.404, 8.712, 21.86], [4.577, 7.269, 19.262], [9.9, -0.348, 23.39], [4.653, -0.674, 21.57], [6.408, 7.348, 23.34], [4.743, 1.952, 19.226], [8.12, 7.064, 19.219], [6.403, 3.461, 21.872], [9.965, 5.928, 19.574], [6.411, -0.646, 18.145], [4.652, 3.645, 17.913], [10.023, -0.818, 17.724], [6.395, -0.349, 23.388], [9.797, 8.472, 19.499], [0.984, 8.285, 17.567], [8.148, 0.798, 22.972], [6.414, 8.486, 19.756], [9.899, 8.711, 21.863], [7.791, 6.93, 14.929], [9.907, 4.904, 23.394], [4.658, 2.047, 21.383], [6.219, 6.025, 19.166], [4.656, 4.574, 21.58], [6.284, 7.608, 16.071], [11.241, 5.58, 17.372], [4.946, 8.413, 17.608], [6.438, 0.658, 19.708], [9.891, 2.095, 23.348], [8.146, 2.045, 21.387], [2.902, 8.716, 21.856], [2.997, 6.036, 18.632], [1.15, 4.572, 21.579], [6.534, 4.448, 17.813], [2.847, 8.29, 19.778], [1.184, 7.162, 19.159], [3.122, 0.772, 19.216], [10.013, 2.883, 13.225], [10.058, 0.596, 19.288], [2.743, 4.142, 17.804], [6.508, 3.242, 19.677], [1.148, 7.297, 21.379], [8.156, 6.052, 22.971], [1.348, 1.622, 19.288], [8.158, 7.296, 21.382], [8.157, 0.42, 17.665], [8.249, 3.065, 17.824], [6.724, 7.761, 10.923], [4.517, 3.762, 14.836], [6.561, -0.556, 15.851], [5.006, 8.272, 14.702], [4.925, -0.226, 14.588], [1.133, 0.526, 17.279], [9.496, 7.733, 14.561], [2.274, 3.074, 10.416], [4.628, -0.11, 12.613], [9.882, 9.362, 15.483], [1.776, 9.158, 11.944], [2.864, 3.256, 19.707], [6.789, 4.249, 12.401], [8.145, 4.594, 14.229], [2.767, 7.82, 15.644], [2.958, 2.383, 16.451], [5.658, 1.604, 14.552], [7.039, 1.561, 16.065]]}, "run_times": ["melt and quench of 2 cells with the learned potential PET-MAD, 64 runs (164 atoms): 2,154 to 6,388 s each on 4 vCPUs (AMD EPYC, Intel Xeon).", "r²SCAN relaxation, 127 runs (164 atoms): 113 to 1,072 s each on 16 vCPUs (AMD EPYC, Intel Xeon).", "HSE06 single point, 3 runs (164 atoms): 432 to 1,224 s each on 16 vCPUs (AMD EPYC, Intel Xeon)."]}